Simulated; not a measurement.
{"formula": "Hf2ZrN4", "space_group": "Cmcm", "property": "orbital make-up of the electronic states", "method": {"name": "r²SCAN, with Löwdin's projections of the states", "program": "our DFT code", "known_error": "In our tests on 61 crystals, our DFT code and VASP agreed within 0.05 eV on a centre and 1 point on a share nine times in ten, but another choice of orbitals often changes a share by 10 to 60% of itself, and typically moves a centre by 0.1 eV, or by 0.3 for an early metal's d and 0.7 for a metal's p."}, "notes": ["Our DFT code projects the states on free atoms' orbitals, made orthogonal by Löwdin's method, and our own script averages over energy, so counts and shares are approximate.", "A shell's centre is the mean energy of the middle 80% of its filled states, over all its element's atoms, and its marks are the means around their 10% and 90% points. Its count includes its share of the bonds, so a formally empty shell has one too.", "What a shell has below the lowest energy that is counted, as in the 2s bands of N, O and F, is left out, so its count can be short.", "Energies are from the valence-band top, and states are counted down to −12 eV. A shell may have gaps between its marks, so its centre is a mean and needn't be a level. Weight in a distant band can pull a mark far out, and the centre too.", "The shares of the highest filled and the lowest empty state are means over any states that are degenerate with them. Those within 0.3 eV can differ, since a flatter band nearby can outweigh that state.", "The rest of the states lies in shells that aren't named, such as most elements' outer s, or in no orbital, as between the atoms. Most metals' empty p shells aren't projected on, so their neighbours' counts and shares take in part of that weight.", "These states are calculated without spin–orbit coupling, which would split Hf 5d."], "caution": "The crystal's structure or ground state is in some doubt; see the notes after the results.", "structure": {"cell": {"a": 3.105, "b": 10.361, "c": 10.426}, "sites": [["Hf", "8f", 0, 0.3684, 0.0727], ["Zr", "4c", 0, 0.1151, 0.25], ["N", "4a", 0, 0, 0], ["N", "4c", 0, 0.4726, 0.25], ["N", "8f", 0, 0.27, 0.6205]], "relaxed_in": "r²SCAN", "starting_structure": "a calculated one from the Open Quantum Materials Database"}, "values": {"filled_shells": {"Hf 5d": {"electrons_per_atom": 2.0, "centre_eV": -3.59, "lower_mark_eV": -5.2, "upper_mark_eV": -1.7}, "Zr 4d": {"electrons_per_atom": 2.0, "centre_eV": -3.37, "lower_mark_eV": -5.0, "upper_mark_eV": -1.7}, "N 2p": {"electrons_per_atom": 4.2, "centre_eV": -2.94, "lower_mark_eV": -4.9, "upper_mark_eV": -1.1}}, "shares_within_0.3_eV_of_the_valence_band_top_percent": {"N 2p": 90, "Hf 5d": 5, "Zr 4d": 3, "the rest": 3}, "shares_within_0.3_eV_of_the_conduction_band_bottom_percent": {"Hf 5d": 45, "N 2p": 32, "Zr 4d": 20, "the rest": 3}, "shares_of_the_highest_filled_state_percent": {"N 2p": 93, "Zr 4d": 3, "Hf 5d": 1, "the rest": 4}, "shares_of_the_lowest_empty_state_percent": {"Hf 5d": 51, "Zr 4d": 24, "N 2p": 22, "the rest": 4}}, "ground_state": {"method": "r²SCAN", "program": "our DFT code", "energy_above_hull_meV_per_atom": 0, "magnetic_order": "none"}, "notes_on_the_results": {"notes": ["The remaining notes are on the crystal's structure and ground state.", "In r²SCAN, a gap as narrow as this crystal's is often half the real one, or less."]}, "run_times": {"this_property": ["Our DFT code, r²SCAN single point with density of states (14 atoms, 300 k-points, 2,166-point k-mesh for the density of states): 21 s on 16 vCPUs (AMD EPYC)."]}}